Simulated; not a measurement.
{"formula": "In8Ga2Bi", "space_group": "C2/m", "property": "optical response and colour of a metal", "method": {"name": "r²SCAN", "program": "dft", "known_error": "In our tests on 21 metals, its reflectance near 633 nm missed the measured one by 4 percentage points in the median, but by 19 to 28 in copper, TiN and AuAl₂, and in an earlier test by 38 in VN."}, "notes": ["The spectrum is that of independent particles, without local fields or spin–orbit coupling. The free electrons' damping isn't calculated, but taken as 0.1 eV. The transitions between bands are smeared by 0.1 eV, and their lifetimes, which would smooth peaks and dips, are left out.", "A reflectance is a flat surface's at normal incidence, and the colour is that of its mirror reflection in daylight. They and ε are means over polarisations. The film is free-standing and has that mean ε, and the sunlight is AM1.5G. The sphere is far smaller than the wavelength, and a value for a range is a mean over photon energy.", "The lowest plasmon is taken as the first energy at which ε₁ rises through zero with an ε₂ under 2, or under 5 if that zero is sharp. The strongest peak of energy loss can lie far higher. Over 8 eV ε₁ often grazes zero, so the plasmon can be many eV wide, and another zero could have counted. Its energy hasn't been tested against measurement."], "structure": {"cell": {"a": 16.035, "b": 6.297, "c": 5.759, "beta": 102.18}, "sites": [["In", "4i", 0.2091, 0, 0.0505], ["In", "4i", 0.4011, 0, 0.9677], ["In", "8j", 0.0964, 0.251, 0.5449], ["Ga", "4i", 0.2524, 0, 0.5626], ["Bi", "2a", 0, 0, 0]], "relaxed_in": "r²SCAN", "starting_structure": "a calculated one from the Alexandria database"}, "values": {"unscreened_plasma_energy_of_free_electrons_eV": 6.73, "least_unscreened_plasma_energy_over_polarisations_eV": 6.57, "polarisation_of_plasmon_and_onset": "none, as they are those of the mean ε", "lowest_plasmon_eV": 11.26, "interband_onset_eV": null, "reflectance_percent": {"450 nm": 85, "550 nm": 85, "633 nm": 85, "650 nm": 85}, "permittivity_at_633_nm": {"ε1": -37, "ε2": 22}, "interband_ε2": {"0.5 eV": 239, "0.75 eV": 140, "1 eV": 80, "1.25 eV": 54, "1.5 eV": 38, "2 eV": 21, "3 eV": 7.2, "5 eV": 1.5}, "plasmonic_quality_−ε1/ε2_at_633_nm": 1.7, "colour_CIELAB": {"L*": 94, "a*": 0, "b*": 0, "C*": 0}, "sunlight_absorbed_by_an_opaque_piece_percent": 14, "daylight_through_a_10_nm_film_percent": 13, "width_of_hyperbolic_range_eV": 0.0, "absorption_of_a_small_sphere_in_water_um2_per_um3": {"400 to 700 nm": 5.2, "700 to 1350 nm": 1.2}, "mean_interband_ε2_from_800_to_2500_nm": 99}, "ground_state": {"method": "r²SCAN", "program": "dft", "energy_above_hull_meV_per_atom": 91, "magnetic_order": "none"}, "notes_on_the_results": {"notes": ["The free electrons' plasma energy is 6.73 eV (7.0 at 8° from c, 6.6 nearly perpendicular to the bc plane and 6.6 along b). With the transitions between bands, the lowest plasmon lies at 11.26 eV, where the mean ε₁ rises through zero and ε₂, with the free electrons' part, is 0.17.", "The mean ε₂ of the transitions between bands is already over 1 at 0.3 eV, the lowest energy that is looked at, so no onset is given. A clear window, in which it stays under 1 just above the plasmon, is looked for only where the plasmon lies under 5 eV.", "At 633 nm, depending on the polarisation, the reflectance runs from 82 to 88%, a contrast of 7 points by the unrounded values.", "The absorption of a small sphere of it in water has no strong, clear peak between 0.5 and 5 eV, but rises to 75 μm² per μm³ by 5 eV. The sphere's plasmon needs ε₁ near −3.5 and a small ε₂."]}, "run_times": {"this_property": ["r²SCAN single point with independent-particle optics (11 atoms, 224 k-points, 112-point k-mesh for the optics, 154 bands, k·p interpolation between the k-points): 60 s on 16 vCPUs (AMD EPYC)."]}}